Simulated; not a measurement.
{"formula": "Ca2VO4", "space_group": "P2_1/c", "property": "electronic permittivity and Born charges", "method": {"name": "HSE06 perturbation theory, with the ions held, on the structure from r²SCAN+U (U = 1 eV on V), in its magnetic order", "program": "dft", "known_error": "In our tests of HSE06 on 15 magnetic insulators, beside four in which it gave no value or didn't finish, the electronic permittivity was typically 6% from the measured one, and no crystal's mean error was much over 10%, except in two compounds of Eu, whose values were 20 and 51% too high."}, "notes": ["The indices and the reflectance, at normal incidence, hold well below the gap and above the vibrations, and the polarisability is by Clausius and Mossotti's relation. A single permittivity is a mean over directions, and the single index and the reflectance follow from the mean electronic permittivity. The principal indices are listed lowest first, and the birefringence is their spread.", "Tensors have x along a and y in the plane of a and b, and a Born tensor is that of the atom at its site's listed position, with a row for each direction of the field. An element's sites are numbered in the structure's order.", "The structure's stability wasn't tested in HSE06.", "The remaining notes are on the crystal's structure and ground state.", "r²SCAN+U can choose the wrong magnetic order, or give one to a crystal that really has none.", "A U can give moments to a compound with one d electron that really has none, as it does the metal SrVO₃, and VO₂, whose ions really pair."], "caution": "Some of these results are doubtful; see the notes after them.", "structure": {"cell": {"a": 5.655, "b": 6.878, "c": 10.428, "beta": 114.37}, "sites": [["Ca", "4e", 0.0054, 0.0079, 0.2102], ["Ca", "4e", 0.271, 0.6406, 0.0576], ["V", "4e", 0.3741, 0.2049, 0.0847], ["O", "4e", 0.1412, 0.1639, 0.6356], ["O", "4e", 0.2601, 0.5287, 0.5352], ["O", "4e", 0.2974, 0.15, 0.4254], ["O", "4e", 0.3053, 0.7412, 0.286]], "relaxed_in": "r²SCAN+U (U = 1 eV on V)", "starting_structure": "a guess, made by putting other elements into another crystal's structure, and relaxing or resizing it with learned potentials"}, "values": {"electronic_permittivity": 3.62, "refractive_index": 1.9, "principal_refractive_indices": [1.846, 1.91, 1.949], "birefringence": 0.103, "reflectance_below_the_gap": 0.097, "electronic_polarisability_Å3_per_formula_unit": 10.3, "electronic_permittivity_tensor": [[3.6, 0, 0.1], [0, 3.8, 0], [0.1, 0, 3.46]], "born_charges_e": [{"site": "Ca1", "mean": 2.62, "tensor": [[2.7, -0.12, -0.11], [0.26, 2.31, 0.09], [0.24, -0.34, 2.84]]}, {"site": "Ca2", "mean": 2.49, "tensor": [[2.37, 0.12, 0.21], [0.06, 2.96, 0], [-0.1, 0.14, 2.16]]}, {"site": "V", "mean": 3.54, "tensor": [[3.45, -0.2, 0.54], [-0.16, 4.27, 0.1], [0.45, 0.08, 2.9]]}, {"site": "O1", "mean": -2.16, "tensor": [[-2.79, -0.56, 0.26], [-0.69, -2.09, 0.11], [0.31, 0.14, -1.59]]}, {"site": "O2", "mean": -2.16, "tensor": [[-1.46, 0.27, -0.02], [0.43, -3.57, 0.72], [-0.01, 0.4, -1.45]]}, {"site": "O3", "mean": -2.13, "tensor": [[-1.7, 0.06, 0.16], [0.04, -2.28, -0.76], [0.08, -0.65, -2.43]]}, {"site": "O4", "mean": -2.2, "tensor": [[-2.57, 0.21, -1.04], [0.14, -1.6, 0.17], [-0.97, 0.02, -2.44]]}]}, "ground_state": {"method": "r²SCAN+U", "program": "dft", "energy_above_hull_meV_per_atom": 45, "magnetic_order": "antiferromagnetic"}, "notes_on_the_results": {"notes": ["Where the gap without exact exchange is narrow or closed, as it is here, HSE06's electronic permittivity can be far off.", "The remaining notes are on the crystal's structure and ground state.", "Another structure of this formula, one built by analogy with a form of Ca₂MnO₄, in space group I4_1/acd, lies 33 meV per atom below the crystal."]}, "run_times": {"this_property": ["HSE06 single point (28 atoms, 24 k-points, spin-polarised): 17 min on 16 vCPUs (Intel Xeon).", "HSE06 DFPT permittivity and Born charges with their ground state (28 atoms, 24 k-points, further k-points of its own for the field's response, spin-polarised): 19 min on 32 vCPUs (Intel Xeon).", "Together these used 14 vCPU-hours."]}}